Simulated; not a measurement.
{"material": "amorphous SiO₂/largely crystalline HfO₂ with an oxide layer of Te", "family": "dipole layers between amorphous silica and largely crystalline hafnia", "design": {"dopant": "Te", "codopant": null, "share": 50}, "added_cations_1e14_per_cm2": {"Te": 7.26}, "method": "Learned potentials made this structure. NEP89 quenched the two films, and PET-MAD relaxed them, and then, with every mass set to 25 u, melted the middle of the stack at 5000 K, held it at 3200 K for 4.5 ps, cooled it to 1400 K in 9 ps and then to 100 K, and relaxed it. r²SCAN at 500 eV (PAW, Γ point, dipole correction) then relaxed it for up to 12 steps, towards 0.12 eV/Å. Atoms tagged 0 stayed where the potentials put them, and those tagged 2 moved as one body. The undoped stacks' and crystalline oxides' values were calculated beforehand in the DFT code, with the same PAW files. A threshold shift is the vacuum step of a blank, which is the same stack with a layer of HfO₂, less this stack's.", "check_against_measurements": "This method missed its check: for six elements, differences between mean shifts were 0.32 V off, where 0.25 was allowed and predicting no change gives 0.44. That supports a large change's direction, and not its size. The other quantities are unchecked. No measured shift was compared for Te.", "limits": "There is no silicon channel, gate metal or fixed charge, and the layer was put at the interface by hand. The potentials have no explicit long-range electrostatics. PET-MAD's energies favour large dipoles more than r²SCAN's do, so it probably exaggerates differences between layers. The slab's free faces can set its gap. The melt's height is fixed by an assumed volume for each oxide, which the added thickness mostly repeats.", "note": "This is one small glass. Its step scatters from glass to glass by 0.6 to 1.2 V, depending on the layer, so only the mean of many is a prediction. A state's shares are as the DFT code divides it among the atoms, and another division would give other shares.", "zero_of_the_shifts": "The blank only adds HfO₂ to HfO₂, which should shift nothing, yet its vacuum step lies 0.26 ± 0.05 V from that of the stack with no layer, for an unknown cause. So the zero of these shifts is unsure by about that much, and those from the blank were mostly more negative than the measured ones.", "threshold_shift_of_all_cells_V": {"mean": -0.907, "standard_error": 0.072, "cells": 128, "mean_from_the_stack_with_no_layer": -0.642}, "r2SCAN": {"vacuum_step_hafnia_less_silica_eV": -0.176, "slab_gap_eV": 3.231, "highest_filled_state_shares": {"O": 0.95, "Si": 0.0, "Hf": 0.05, "Te": 0.0}, "lowest_empty_state_shares": {"O": 0.44, "Si": 0.0, "Hf": 0.03, "Te": 0.52}, "threshold_shift_V": -0.841, "largest_force_left_eV_per_angstrom": 0.076, "dopants": {"Te": {"effective_coordination_number": 3.1, "oxygen_bond_angstrom": 1.909, "share_of_its_oxygens_on_Si": 0.27, "share_of_its_oxygens_on_Hf": 0.45}}, "Si_O_Si_bridges": 45, "oxygens_on_one_Si": 6, "O_O_bonds": 0}, "structure_from_the_learned_potentials": {"cell_angstrom": [10.5, 10.5, 30.0], "elements": "O Si O O O Si Si Si Si O O Si O O O O Si O O O O O O Si O Si O O O O O Si O O O O Si O O Si O O Si O Si Si O O O Si Si Si Si O Si Si O Si O O O Si Si O O O O O O O O O O Hf O O O Hf Hf Hf O O O Hf O O O O Hf Hf Hf Hf O Hf Hf O O O O O Hf Hf O O O Hf Hf Hf O O O O O O O Hf O O O O O O O Hf O O Hf Hf Hf O O Hf O O O O Hf O O O O O O Hf Te O O Te O Te Te O O Te O O O O O O O O O Te Te O O Te", "tags": "100111011111110000011000110101110111101010111000010100011101000001110001222211122121211111112122112221212221222211121112211212122111221122112212111111111111111111111111", "positions_angstrom": [[4.748, 9.86, 11.909], [4.524, 10.298, 5.782], [1.972, 4.996, 6.328], [8.135, 1.185, 12.146], [3.306, 5.617, 15.499], [4.144, 2.588, 11.913], [3.104, 3.962, 6.898], [9.734, 6.334, 11.873], [5.815, 8.964, 11.073], [3.23, 10.375, 9.834], [8.304, 6.326, 12.665], [0.69, 8.823, 11.726], [0.92, 8.493, 10.156], [7.316, 2.747, 10.217], [4.598, 0.019, 7.42], [3.506, 0.895, 5.119], [0.924, 6.164, 6.793], [7.426, 4.479, 6.175], [9.435, 8.549, 8.492], [8.496, 2.334, 17.343], [7.346, 9.325, 11.394], [1.912, 10.171, 6.724], [0.801, 6.593, 8.362], [9.848, 1.529, 6.126], [0.228, 6.808, 19.006], [7.235, 5.203, 12.211], [3.828, 8.836, 5.558], [7.717, 3.711, 12.656], [4.62, 3.964, 6.231], [3.366, 3.711, 12.798], [4.054, 5.714, 10.635], [10.42, 7.564, 9.289], [3.237, 8.404, 8.077], [5.653, 2.172, 12.313], [3.477, 6.69, 13.038], [2.102, 9.464, 12.173], [3.265, 10.34, 11.462], [7.57, 10.186, 7.375], [10.209, 4.793, 11.869], [2.565, 8.672, 6.602], [0.272, 7.437, 12.476], [9.697, 3.078, 6.533], [7.183, 2.435, 11.809], [5.594, 7.486, 11.6], [4.646, 6.271, 12.026], [2.15, 1.126, 6.002], [9.974, 0.565, 7.44], [9.91, 5.659, 6.409], [6.497, 2.114, 6.762], [3.37, 4.428, 9.952], [7.138, 0.727, 6.192], [8.564, 10.38, 11.286], [8.919, 4.444, 6.881], [8.658, 4.427, 8.5], [4.135, 9.626, 8.705], [7.333, 4.172, 9.416], [5.466, 9.108, 9.493], [2.495, 6.228, 14.25], [6.092, 4.233, 8.377], [9.945, 9.845, 11.921], [2.488, 2.455, 6.898], [8.942, 10.105, 8.258], [6.124, 3.7, 6.834], [1.508, 7.546, 6.119], [8.492, 1.073, 5.347], [7.143, 5.266, 10.583], [8.769, 0.249, 9.731], [9.492, 6.749, 10.324], [3.309, 4.565, 8.364], [6.03, 0.002, 5.246], [0.724, 1.404, 5.269], [4.204, 3.097, 10.369], [3.608, 2.728, 23.063], [5.359, 3.845, 23.344], [0.112, 5.255, 22.862], [5.352, 5.216, 24.813], [1.833, 4.121, 21.222], [7.052, 0.084, 20.718], [7.105, 5.264, 20.714], [7.111, 1.262, 24.454], [7.109, 0.005, 22.872], [6.221, 0.834, 18.86], [1.858, 10.466, 24.826], [5.238, 2.746, 19.585], [7.106, 7.979, 23.055], [5.421, 6.627, 21.008], [1.81, 6.674, 20.982], [6.625, 6.351, 18.937], [1.96, 8.143, 19.489], [3.578, 0.257, 20.776], [0.15, 5.492, 20.757], [1.961, 2.871, 19.523], [3.597, 5.256, 22.863], [9.07, 3.022, 19.216], [8.862, 3.844, 23.347], [8.855, 5.218, 24.814], [9.297, 4.538, 15.565], [5.352, 9.338, 21.204], [8.864, 10.466, 24.824], [5.359, 10.466, 24.827], [5.356, 9.096, 23.354], [3.625, 5.542, 20.79], [3.606, 0.004, 22.87], [1.855, 9.385, 21.174], [0.111, 2.729, 23.065], [3.602, 6.507, 24.448], [1.859, 3.846, 23.351], [0.06, 0.329, 20.703], [0.11, 0.006, 22.866], [0.105, 7.98, 23.058], [5.362, 2.409, 24.874], [1.851, 7.659, 24.878], [8.961, 4.122, 21.145], [3.672, 4.074, 19.453], [7.074, 3.597, 19.48], [3.61, 1.259, 24.454], [5.333, 2.538, 17.278], [8.793, 6.632, 20.71], [8.669, 1.354, 20.469], [1.862, 2.408, 24.881], [5.357, 7.656, 24.876], [3.569, 6.858, 19.214], [1.805, 1.413, 21.02], [7.104, 6.509, 24.443], [0.322, 2.13, 15.713], [7.102, 5.255, 22.858], [5.259, 8.025, 19.528], [8.857, 9.097, 23.35], [0.111, 1.257, 24.454], [1.787, 10.231, 15.259], [5.391, 1.392, 21.086], [8.975, 8.154, 19.421], [7.113, 2.73, 23.06], [8.852, 7.658, 24.875], [4.135, 0.07, 16.754], [0.233, 1.69, 19.067], [1.855, 9.097, 23.351], [3.604, 7.979, 23.064], [7.154, 8.994, 19.33], [9.543, 10.233, 16.415], [1.856, 5.217, 24.825], [8.86, 2.409, 24.881], [8.872, 9.406, 21.202], [0.105, 6.51, 24.448], [10.02, 5.9, 17.291], [1.854, 4.294, 10.588], [3.537, 1.574, 19.23], [5.851, 0.719, 16.993], [5.73, 5.326, 12.805], [8.982, 2.701, 15.57], [6.456, 6.307, 17.052], [1.386, 5.158, 13.731], [3.113, 1.338, 12.021], [3.873, 3.843, 16.206], [5.368, 4.122, 21.25], [5.019, 4.996, 17.296], [2.428, 3.467, 17.287], [8.712, 4.908, 18.173], [3.652, 9.343, 19.331], [8.774, 7.377, 17.383], [5.467, 7.884, 17.272], [1.773, 7.554, 14.827], [0.34, 4.186, 19.193], [1.305, 3.805, 12.386], [2.941, 8.821, 15.844], [0.112, 9.376, 19.278], [1.919, 8.519, 17.379], [0.656, 0.441, 16.785]]}, "structure_after_r2SCAN": {"cell_angstrom": [10.5, 10.5, 30.0], "elements": "O Si O O O Si Si Si Si O O Si O O O O Si O O O O O O Si O Si O O O O O Si O O O O Si O O Si O O Si O Si Si O O O Si Si Si Si O Si Si O Si O O O Si Si O O O O O O O O O O Hf O O O Hf Hf Hf O O O Hf O O O O Hf Hf Hf Hf O Hf Hf O O O O O Hf Hf O O O Hf Hf Hf O O O O O O O Hf O O O O O O O Hf O O Hf Hf Hf O O Hf O O O O Hf O O O O O O Hf Te O O Te O Te Te O O Te O O O O O O O O O Te Te O O Te", "tags": "100111011111110000011000110101110111101010111000010100011101000001110001222211122121211111112122112221212221222211121112211212122111221122112212111111111111111111111111", "positions_angstrom": [[4.784, 9.859, 11.891], [4.524, 10.298, 5.782], [1.972, 4.996, 6.328], [8.237, 1.244, 12.139], [3.708, 5.756, 15.45], [4.25, 2.636, 11.924], [3.104, 3.962, 6.898], [9.841, 6.385, 11.945], [5.871, 9.004, 11.04], [3.259, 10.411, 9.826], [8.382, 6.371, 12.68], [0.745, 8.88, 11.72], [0.953, 8.523, 10.148], [7.345, 2.768, 10.214], [4.598, 0.019, 7.42], [3.506, 0.895, 5.119], [0.924, 6.164, 6.793], [7.426, 4.479, 6.175], [9.435, 8.549, 8.492], [9.145, 2.527, 17.395], [7.384, 9.414, 11.362], [1.912, 10.171, 6.724], [0.801, 6.593, 8.362], [9.848, 1.529, 6.126], [0.825, 7.053, 19.016], [7.328, 5.25, 12.197], [3.828, 8.836, 5.558], [7.816, 3.761, 12.637], [4.62, 3.964, 6.231], [3.535, 3.774, 12.83], [4.171, 5.759, 10.579], [10.444, 7.58, 9.303], [3.237, 8.404, 8.077], [5.751, 2.187, 12.314], [3.63, 6.821, 12.961], [2.137, 9.553, 12.154], [3.32, 10.397, 11.457], [7.57, 10.186, 7.375], [10.364, 4.872, 12.037], [2.565, 8.672, 6.602], [0.355, 7.52, 12.519], [9.697, 3.078, 6.533], [7.27, 2.48, 11.813], [5.75, 7.507, 11.53], [4.772, 6.321, 11.968], [2.15, 1.126, 6.002], [9.974, 0.565, 7.44], [9.91, 5.659, 6.409], [6.497, 2.114, 6.762], [3.433, 4.465, 9.963], [7.138, 0.727, 6.192], [8.621, 10.438, 11.272], [8.919, 4.444, 6.881], [8.658, 4.427, 8.5], [4.135, 9.626, 8.705], [7.338, 4.187, 9.414], [5.482, 9.126, 9.466], [2.797, 6.386, 14.291], [6.092, 4.233, 8.377], [9.992, 9.889, 11.9], [2.488, 2.455, 6.898], [8.942, 10.105, 8.258], [6.124, 3.7, 6.834], [1.508, 7.546, 6.119], [8.492, 1.073, 5.347], [7.217, 5.299, 10.568], [8.81, 0.288, 9.711], [9.585, 6.752, 10.38], [3.309, 4.565, 8.364], [6.03, 0.002, 5.246], [0.724, 1.404, 5.269], [4.294, 3.148, 10.378], [4.214, 3.001, 23.104], [5.964, 4.117, 23.386], [0.718, 5.528, 22.904], [5.958, 5.488, 24.855], [2.438, 4.39, 21.253], [7.647, 0.345, 20.762], [7.697, 5.507, 20.751], [7.717, 1.534, 24.495], [7.715, 0.278, 22.913], [6.774, 1.044, 18.88], [2.463, 10.738, 24.867], [5.83, 3.005, 19.613], [7.712, 8.252, 23.096], [6.022, 6.896, 21.053], [2.395, 6.948, 21.01], [7.154, 6.538, 18.955], [2.566, 8.413, 19.53], [4.187, 0.519, 20.82], [0.754, 5.74, 20.801], [2.562, 3.124, 19.557], [4.203, 5.528, 22.904], [9.671, 3.267, 19.257], [9.468, 4.116, 23.389], [9.461, 5.491, 24.856], [9.727, 4.718, 15.555], [5.952, 9.607, 21.24], [9.47, 10.739, 24.865], [5.965, 10.739, 24.869], [5.962, 9.369, 23.396], [4.225, 5.799, 20.826], [4.211, 0.277, 22.912], [2.457, 9.656, 21.21], [0.717, 3.001, 23.106], [4.208, 6.779, 24.489], [2.465, 4.119, 23.392], [0.673, 0.588, 20.746], [0.716, 0.279, 22.908], [0.711, 8.253, 23.099], [5.968, 2.681, 24.915], [2.457, 7.932, 24.919], [9.569, 4.377, 21.173], [4.277, 4.344, 19.468], [7.671, 3.826, 19.524], [4.216, 1.532, 24.495], [5.908, 2.777, 17.288], [9.388, 6.88, 20.728], [9.261, 1.603, 20.503], [2.467, 2.681, 24.922], [5.962, 7.929, 24.917], [4.166, 7.116, 19.257], [2.417, 1.682, 21.068], [7.71, 6.782, 24.485], [0.813, 2.361, 15.592], [7.707, 5.527, 22.9], [5.855, 8.279, 19.573], [9.463, 9.369, 23.392], [0.717, 1.53, 24.496], [2.332, 10.443, 15.237], [6.0, 1.664, 21.118], [9.573, 8.427, 19.487], [7.719, 3.002, 23.102], [9.458, 7.931, 24.916], [4.715, 0.294, 16.706], [0.84, 1.947, 19.129], [2.46, 9.369, 23.392], [4.21, 8.252, 23.105], [7.754, 9.233, 19.388], [10.116, 10.469, 16.317], [2.461, 5.489, 24.866], [9.466, 2.682, 24.922], [9.483, 9.664, 21.241], [0.711, 6.783, 24.489], [10.588, 6.175, 17.368], [1.967, 4.367, 10.7], [4.138, 1.827, 19.27], [6.408, 0.949, 17.021], [5.822, 5.369, 12.776], [9.443, 2.909, 15.592], [7.032, 6.563, 17.08], [1.653, 5.333, 13.796], [3.209, 1.399, 12.012], [4.424, 4.056, 16.199], [5.96, 4.387, 21.278], [5.547, 5.29, 17.193], [3.012, 3.667, 17.301], [9.299, 5.151, 18.214], [4.252, 9.602, 19.369], [9.338, 7.628, 17.455], [6.084, 8.149, 17.318], [2.179, 7.749, 14.908], [0.943, 4.456, 19.213], [1.486, 3.923, 12.538], [3.428, 9.006, 15.837], [0.718, 9.634, 19.315], [2.486, 8.771, 17.406], [1.188, 0.733, 16.698]]}, "run_times": ["melt and quench of 2 cells with the learned potential PET-MAD, 64 runs (168 atoms): 2,813 to 6,024 s each on 4 vCPUs (AMD EPYC, Intel Xeon).", "r²SCAN relaxation, 128 runs (168 atoms): 122 to 810 s each on 16 vCPUs (AMD EPYC, Intel Xeon).", "HSE06 single point, 4 runs (168 atoms): 427 to 714 s each on 16 vCPUs (AMD EPYC, Intel Xeon)."]}